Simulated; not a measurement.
{"material": "amorphous Si₅₁Al₃₈P₁₁ oxide", "family": "silicate glasses and oxynitrides", "design": {"base": "Si", "second": "P", "second_percent": 11, "third": "Al", "third_percent": 38, "fourth": null, "fourth_percent": 0, "nitrogen": 0}, "nominal_atomic_percent": {"Al": 13.26, "O": 65.1, "P": 3.84, "Si": 17.8}, "method": "One cell of this glass, which learned potentials quenched from the melt and DFT then relaxed. One cell's values scatter about the glass's. Springs kept the hot anions from pairing. So fast a quench leaves more disorder than a real glass has, and the composition may really crystallise or unmix. VASP then calculated the cells in r²SCAN+rVV10 at one k-point, without spin. A cell counts as relaxed if no force is over 0.15 eV/Å. A learned potential proposes how the ions follow a strain or a field, and directions in which it slides are pinned. That can leave one cell's modulus a fifth too high. The moduli are Voigt's averages, an upper bound. Neighbours are counted within 1.32 times the cation's usual distance to its three nearest anions, and their means are over the cations. The mean bond length averages each kind of bond's median. The formation energy is from the elements' crystals and molecules, whose runs had their own cutoff and k-meshes, with no correction. The electrons' responses are plain r²SCAN's. The spectrum is of independent electrons on a finer mesh, with the empty bands raised by HSE06's shift. Tauc's line is fitted where α is 30,000 to 200,000 per cm, and no gap is given where it ends well below the cells' lowest transitions. The index is at 633 nm, from ε∞ in a finite field, with that spectrum's dispersion.", "check_against_measurements": {"summary": "Against measurements on dense films and bulk glasses of oxides and oxynitrides, this method's mean error, and its root-mean-square error in a change, were: density 1% low and 5% (45 cases); Young's modulus 18% low and 21% (29 cases); index 1% high and 3% (34 cases); dielectric constant κ 3% low and 37% (76 cases); Tauc gap 13% low and 23% (31 cases, and 1 with no value). Over amorphous materials of all sorts, they were 1% high and 2% for 50 bond lengths, and 1% high and 13% for 53 coordination numbers. No formation energy or thermal conductivity was compared.", "properties": {"density": {"bar": "met", "least_change_taken_as_resolved": "12%"}, "Young's modulus": {"bar": "missed, with an error in a change of 21% (23% among films), against a bar of 11% and 64% for predicting no change", "least_change_taken_as_resolved": "26%"}, "refractive index": {"bar": "missed, with an error in a change of 4.1% among films, against a bar of 3.5% and 19% for predicting no change", "least_change_taken_as_resolved": "7%"}, "dielectric constant κ": {"bar": "missed, with an error in a change of 37% (45% among films), against a bar of 15% and 90% for predicting no change", "least_change_taken_as_resolved": "57%"}, "Tauc gap": {"bar": "missed, with an error in a change of 23%, against a bar of 9% and 39% for predicting no change", "least_change_taken_as_resolved": "26%"}, "mean bond length": {"bar": "missed, with an error in a change of 2.7% among films, against a bar of 2% and 22% for predicting no change", "least_change_taken_as_resolved": "4%"}, "mean coordination number": {"bar": "missed, with an error in a change of 13% (15% among films), against a bar of 10% and 69% for predicting no change", "least_change_taken_as_resolved": "17%"}}}, "atoms_in_the_cell": {"Al": 14, "O": 67, "P": 4, "Si": 18}, "density_g_per_cm3": 2.666, "youngs_modulus_gpa": 99.886, "mean_coordination": 4.167, "mean_bond_length_angstrom": 1.691, "formation_energy_ev_per_atom": -2.935, "static_dielectric_constant": 5.638, "refractive_index": 1.562, "tauc_gap_ev": 6.566, "bulk_modulus_gpa": 68.045, "shear_modulus_gpa": 39.784, "electronic_dielectric_constant": 2.411, "hse06_gap_between_levels_at_gamma_ev": 6.059, "failures": [], "structure_from_the_learned_potential": {"cubic_cell_side_angstrom": 10.927, "positions_angstrom": {"Al": [[2.956, 5.889, 8.597], [9.972, 2.859, 8.62], [7.404, 1.495, 7.266], [6.226, 2.128, 4.698], [1.397, 1.632, 5.396], [5.072, 1.21, 9.621], [1.02, 9.627, 7.197], [3.423, 0.413, 3.952], [7.753, 9.636, 0.725], [10.206, 10.72, 9.872], [6.126, 10.588, 3.237], [7.993, 1.311, 10.328], [4.425, 3.482, 7.2], [7.685, 7.137, 7.117]], "O": [[3.762, 9.701, 3.585], [4.61, 8.124, 0.268], [7.863, 0.647, 1.127], [3.132, 4.44, 7.697], [4.798, 3.204, 5.363], [8.777, 0.555, 6.756], [6.685, 3.453, 3.459], [5.062, 1.003, 3.699], [4.841, 10.507, 10.127], [10.194, 8.954, 4.252], [0.604, 10.124, 10.785], [8.35, 3.027, 8.016], [4.84, 7.449, 4.146], [10.653, 10.401, 8.181], [1.162, 6.211, 9.076], [2.256, 7.461, 3.742], [0.387, 4.918, 0.268], [1.395, 5.169, 2.61], [2.004, 7.784, 0.368], [2.357, 9.469, 8.193], [7.486, 2.952, 10.782], [3.471, 5.214, 4.229], [10.157, 0.672, 2.537], [10.842, 2.162, 4.55], [10.362, 4.469, 8.996], [0.444, 8.2, 6.359], [0.647, 2.768, 1.923], [3.57, 5.884, 10.203], [7.906, 7.607, 8.72], [7.744, 7.92, 0.399], [8.549, 10.312, 10.203], [1.775, 0.866, 3.53], [3.009, 10.056, 1.078], [6.767, 1.163, 8.97], [2.341, 3.012, 4.976], [7.332, 5.542, 10.182], [8.074, 5.459, 6.772], [7.511, 6.9, 3.985], [8.819, 2.748, 2.364], [9.789, 7.131, 2.575], [5.98, 0.931, 6.201], [9.751, 1.56, 9.814], [5.372, 4.359, 0.763], [3.254, 0.656, 5.756], [3.807, 7.283, 7.958], [3.075, 8.665, 5.872], [8.93, 9.422, 2.145], [4.281, 1.682, 7.981], [8.868, 8.286, 6.296], [5.976, 4.024, 7.733], [0.545, 8.995, 2.129], [4.557, 2.039, 0.146], [7.522, 0.835, 3.651], [2.676, 3.762, 0.632], [6.637, 9.329, 4.253], [3.617, 6.288, 1.83], [6.283, 7.568, 6.25], [4.73, 9.939, 7.374], [0.623, 0.059, 6.046], [5.924, 9.962, 1.532], [8.941, 4.721, 3.717], [0.041, 2.08, 7.391], [7.716, 4.867, 1.654], [10.076, 6.569, 4.987], [7.4, 2.869, 5.884], [3.946, 3.131, 2.721], [9.827, 6.601, 10.2]], "P": [[7.951, 3.916, 2.826], [0.016, 5.59, 9.833], [10.1, 8.662, 2.682], [10.127, 8.007, 5.551]], "Si": [[4.56, 9.708, 0.535], [8.968, 6.328, 3.784], [0.387, 1.684, 3.099], [3.623, 3.622, 4.271], [3.596, 8.746, 7.436], [8.598, 1.12, 2.483], [1.306, 4.128, 1.368], [6.901, 4.36, 0.249], [3.497, 8.325, 4.359], [8.143, 6.954, 10.133], [4.175, 3.297, 1.067], [10.32, 0.643, 7.014], [3.47, 6.987, 0.377], [2.679, 6.037, 3.098], [7.438, 4.038, 7.063], [1.589, 9.286, 0.778], [6.318, 7.839, 4.686], [4.518, 0.504, 6.808]]}}, "structure_relaxed_by_dft": {"cubic_cell_side_angstrom": 10.899, "positions_angstrom": {"Al": [[2.963, 5.846, 8.59], [9.988, 2.86, 8.538], [7.422, 1.489, 7.235], [6.21, 2.101, 4.675], [1.044, 1.991, 5.588], [5.114, 1.183, 9.612], [1.283, 9.631, 6.96], [3.331, 0.442, 4.005], [7.765, 9.613, 0.709], [10.249, 10.64, 9.776], [6.1, 10.576, 3.229], [8.044, 1.291, 10.272], [4.427, 3.414, 7.209], [7.643, 7.154, 7.11]], "O": [[3.553, 9.676, 3.616], [4.616, 8.075, 0.299], [7.857, 0.645, 1.095], [3.127, 4.37, 7.718], [4.792, 3.167, 5.374], [8.792, 0.53, 6.748], [6.639, 3.43, 3.435], [5.014, 0.979, 3.707], [4.9, 10.442, 10.093], [10.139, 8.954, 4.247], [0.621, 10.096, 10.771], [8.374, 3.029, 7.955], [4.687, 7.46, 4.269], [10.793, 10.352, 8.101], [1.186, 6.225, 9.006], [2.134, 7.389, 3.841], [0.444, 4.996, 0.245], [1.382, 5.1, 2.624], [1.997, 7.75, 0.393], [2.409, 9.489, 8.246], [7.541, 2.939, 10.728], [3.413, 5.175, 4.289], [10.14, 0.659, 2.519], [10.759, 2.307, 4.378], [10.425, 4.434, 8.96], [0.386, 8.236, 6.355], [0.561, 2.77, 1.773], [3.556, 5.859, 10.204], [7.858, 7.632, 8.708], [7.763, 7.893, 0.413], [8.59, 10.277, 10.157], [1.816, 0.929, 3.294], [3.026, 10.022, 1.06], [6.804, 1.154, 8.94], [2.349, 2.936, 5.044], [7.338, 5.521, 10.139], [8.042, 5.476, 6.761], [7.396, 6.882, 3.993], [8.78, 2.738, 2.365], [9.712, 7.118, 2.599], [6.037, 0.902, 6.186], [9.796, 1.517, 9.665], [5.385, 4.317, 0.753], [3.341, 0.56, 5.791], [3.81, 7.22, 7.91], [2.885, 8.738, 5.963], [8.89, 9.415, 2.154], [4.336, 1.631, 7.98], [8.785, 8.321, 6.279], [5.98, 3.975, 7.722], [0.525, 8.948, 2.131], [4.577, 1.995, 0.169], [7.495, 0.825, 3.63], [2.691, 3.739, 0.628], [6.524, 9.309, 4.27], [3.582, 6.29, 1.897], [6.215, 7.538, 6.277], [4.819, 9.839, 7.362], [0.658, 0.139, 5.917], [5.919, 9.933, 1.543], [8.863, 4.719, 3.739], [0.064, 2.098, 7.21], [7.707, 4.844, 1.643], [9.979, 6.586, 5.013], [7.402, 2.868, 5.842], [3.932, 3.141, 2.739], [9.817, 6.587, 10.097]], "P": [[7.915, 3.898, 2.823], [0.054, 5.6, 9.772], [10.052, 8.643, 2.687], [10.051, 8.03, 5.557]], "Si": [[4.574, 9.667, 0.538], [8.871, 6.328, 3.808], [0.426, 1.694, 2.994], [3.607, 3.587, 4.297], [3.63, 8.723, 7.504], [8.586, 1.108, 2.465], [1.302, 4.121, 1.33], [6.917, 4.333, 0.231], [3.334, 8.332, 4.427], [8.131, 6.943, 10.097], [4.181, 3.264, 1.081], [10.335, 0.545, 6.976], [3.458, 6.955, 0.42], [2.626, 6.002, 3.153], [7.429, 4.036, 7.024], [1.595, 9.261, 0.797], [6.207, 7.823, 4.718], [4.588, 0.442, 6.799]]}}, "run_times": ["melt and quench on the learned potential PET-MAD-S 1.6 (with VASP's single points, to correct its pressure), 6 runs (97 to 103 atoms): 7,112 to 7,988 s each on 4 vCPUs (AMD EPYC).", "r²SCAN+rVV10 relaxation in VASP, 6 runs (97 to 103 atoms): 191 to 763 s each on 16 vCPUs (AMD EPYC, Intel Xeon).", "r²SCAN response to a field in VASP, 4 runs (98 to 103 atoms): 670 to 2,358 s each on 16 vCPUs (AMD EPYC, Intel Xeon).", "r²SCAN response to a field in VASP (again, by damped steps, as the Born charges had missed their sum rule) (103 atoms): 1,613 s on 16 vCPUs (AMD EPYC).", "r²SCAN+rVV10 force constants in VASP, 4 runs (98 to 103 atoms): 583 to 713 s each on 16 vCPUs (AMD EPYC).", "r²SCAN+rVV10 elastic constants in VASP, 6 runs (97 to 103 atoms): 578 to 1,243 s each on 16 vCPUs (AMD EPYC, Intel Xeon).", "HSE06 levels in VASP, 4 runs (98 to 103 atoms): 117 to 163 s each on 16 vCPUs (AMD EPYC, Intel Xeon).", "r²SCAN optical spectrum in VASP, 4 runs (98 to 103 atoms): 295 to 835 s each on 16 vCPUs (AMD EPYC, Intel Xeon)."]}